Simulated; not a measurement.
{"formula": "KGaPaCl6", "space_group": "P-31c", "property": "refractive index and optical absorption", "method": {"name": "r²SCAN+rVV10 by independent particles, moved to HSE06's gap, without excitons, local fields, phonons or spin–orbit coupling", "program": "dft", "known_error": "We have no test on magnets, and in our tests on 54 other crystals with direct gaps over 1.2 eV, it missed the refractive index measured below the gap by 3% on average."}, "notes": ["Spin–orbit coupling, which is left out, splits a partly filled f shell, and may change the gap and this spectrum markedly.", "The onsets share the error of HSE06's gap. We have no test on such magnets, and in our tests on four magnetic dioxides of actinides HSE06 missed the measured gap by 0.3 eV on average.", "The remaining notes are on the crystal's structure and ground state.", "Few compounds of Pa have been made, so a missing competing phase is likelier than usual.", "A partly filled 5f shell has several states in r²SCAN, and a calculation can end in one that is up to 0.1 eV per atom above the lowest, with another gap and another ranking of the magnetic orders.", "r²SCAN puts the filled 5f levels of protactinium too high and the empty ones too low, so the real gap may be much wider than r²SCAN's, as it was by 1.5 to 2 eV in our tests of three dioxides.", "With spin–orbit coupling a gap in r²SCAN+rVV10 is usually too narrow, so it needn't be nearer the real one than the gap without.", "r²SCAN+rVV10 can choose the wrong magnetic order, or give one to a crystal that really has none."], "caution": "Some of these results are doubtful; see the notes after them.", "values": {"refractive_index_at_long_wavelengths": 1.7, "electronic_permittivity": 2.87, "refractive_index_at_589_nm": 1.72, "refractive_index_at_589_nm_by_polarisation": {"across c": 1.74, "along c": 1.69}, "birefringence_at_long_wavelengths": 0.049, "birefringence_at_589_nm": 0.054, "abbe_number": 38, "onset_of_direct_absorption_at_1_per_μm_eV": 4.86, "onset_above_band_gap_eV": 1.39, "onset_of_direct_absorption_at_10_per_μm_eV": 5.72, "direct_absorption_at_589_nm_per_μm": 0, "efficiency_of_an_ideal_solar_cell_0.5_μm_thick_by_direct_absorption_percent": 0.1}, "structure": {"cell": {"a": 7.43, "c": 12.184}, "sites": [["K", "2b", 0, 0, 0], ["Ga", "2c", "1/3", "2/3", 0.25], ["Pa", "2d", "2/3", "1/3", 0.25], ["Cl", "12i", 0.0322, 0.3764, 0.6282]], "relaxed_in": "r²SCAN+rVV10", "starting_structure": "a calculated one from the Alexandria database"}, "ground_state": {"method": "r²SCAN+rVV10", "program": "dft", "energy_above_hull_meV_per_atom": 70, "magnetic_order": "ferromagnetic", "kind_of_order_is_decided_in_this_method": false}, "notes_on_the_results": {"notes": ["Every transition is moved up by 2.11 eV, which makes the least direct gap 3.47 eV, as in HSE06. That is also its band gap.", "The transition across r²SCAN+rVV10's least direct gap, at Γ, is forbidden or nearly so: its Kane energy 2|p|²/m is under 0.01 eV. No transition at that point up to 3.0 eV higher has a mean Kane energy of 1 eV.", "Direct absorption that is under 1 per μm, but can still matter in a thick piece, begins at the least direct gap of 3.47 eV.", "The polarisations' onsets lie close together: their spread, from where one reaches 1 per μm to where all do, is 0.01 eV.", "Up to 10 eV, the mean ε₂, smoothed by 0.1 eV, has peaks of 0.41 at 5.0 eV, 0.40 at 5.8 eV, 5.1 at 7.3 eV and 6.4 at 9.3 eV.", "The shift exceeds the gap that it corrects, so the strength of the absorption near the edge is uncertain. Where that absorption is strong, the index is uncertain too, even at long wavelengths. In a magnet one shift for all transitions is crude, and those within an ion's own shell, which colour many such crystals, are missing. With Pa, spin–orbit coupling could lower the edge by anything from almost nothing to about 1.2 eV, and no value from this spectrum is corrected for that. If p, d or f levels of Pa form a band edge, spin–orbit coupling mixes them, which can brighten a weak or forbidden transition, though not one that parity forbids. r²SCAN+rVV10 misplaces the f levels of Pa, so the transitions from or to them are unreliable.", "The remaining notes are on the crystal's structure and ground state.", "The ground state's moments on protactinium are the spins alone, without the orbital moments that spin–orbit coupling brings. The real moments on protactinium, and their order, may be quite different, or they may vanish.", "The magnetic order is undecided, since the lowest states are too close to rank with confidence. The spins lie 7.4 Å or more apart and hardly couple, so they would be paramagnetic at all but the lowest temperatures."]}, "run_times": {"this_property": ["HSE06 single point with band energies (18 atoms, 18 k-points, bands at 2 k-points, spin-polarised): 4.5 min on 16 vCPUs (Intel Xeon).", "HSE06 single point with band energies (18 atoms, 18 k-points, bands at 2 k-points, spin-polarised): 2.8 min on 32 vCPUs (Intel Xeon).", "PBEsol+U single point, 2 runs (18 atoms, 2×2×2 k-mesh, spin-polarised): 25 to 31 s each on 4 vCPUs (Intel Xeon).", "PBEsol+U search for the lowest filling of the orbitals (18 atoms, 2×2×2 k-mesh, spin-polarised, light settings): 22 s on 4 vCPUs (Intel Xeon).", "r²SCAN+rVV10 single point with independent-particle optics, 2 runs (18 atoms, 75 k-points, spin-polarised): 19 s (1 k-point for the optics, 54 empty bands) and 12 min (125 empty bands, k·p interpolation between the k-points) on 16 vCPUs.", "Together these used 6.1 vCPU-hours."]}}